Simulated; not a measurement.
{"formula": "C10H12F6O6", "space_group": "P2_1/c", "property": "spin–orbit splittings at the band edges", "method": {"name": "r²SCAN with spin–orbit coupling", "program": "dft", "known_error": "In our tests on 11 semiconductors with no atom heavier than tellurium, r²SCAN's split-off energies were typically 5% under the measured ones (in Carrier and Wei, arXiv:cond-mat/0403409), while its gaps are usually too narrow, and its spin splittings have had only one test against measurement (Sakano et al., arXiv:1205.3005)."}, "notes": ["The bands, and so the gap, were made self-consistent with spin–orbit coupling, with no atom moved.", "The crystal has an inversion, which with time reversal keeps every level twofold, so no band's spins are split.", "Coordinates of k are in the reciprocal axes of the conventional cell.", "The remaining notes are on the crystal's structure and ground state.", "In a crystal of molecules, the gap in r²SCAN+rVV10 was typically 35 to 45% narrower than by G₀W₀ in our tests."], "values": {"r²SCAN_gap_without_the_coupling_eV": 5.86, "r²SCAN_gap_with_the_coupling_eV": 5.86, "valence_top_at": "zone-boundary point k = (0.5, 0, 0)", "conduction_bottom_at": "near k = (0.5, 0.42, 0)", "valence_spin_splitting_meV": 0, "valence_spin_splitting_coefficient_α_eV_Å": 0, "conduction_spin_splitting_meV": 0, "conduction_spin_splitting_coefficient_α_eV_Å": 0}, "structure": {"cell": {"a": 6.997, "b": 4.917, "c": 17.996, "beta": 99.98}, "sites": [["C", "4e", 0.0758, 0.0191, 0.1089], ["C", "4e", 0.0927, 0.5324, 0.5276], ["C", "4e", 0.1697, 0.1075, 0.82], ["C", "4e", 0.3243, 0.1776, 0.3155], ["C", "4e", 0.4299, 0.0993, 0.3944], ["H", "4e", 0.028, 0.2254, 0.1187], ["H", "4e", 0.1337, 0.7448, 0.5215], ["H", "4e", 0.2117, 0.523, 0.6471], ["H", "4e", 0.2127, 0.0914, 0.015], ["H", "4e", 0.2509, -0.0057, 0.2902], ["H", "4e", 0.4773, 0.6239, 0.2454], ["O", "4e", 0.0686, 0.172, 0.8728], ["O", "4e", 0.1488, 0.5921, 0.2802], ["O", "4e", 0.4586, 0.2196, 0.7736], ["F", "4e", 0.3231, 0.5617, 0.9312], ["F", "4e", 0.4057, 0.037, 0.6102], ["F", "4e", 0.4801, 0.1789, 0.937]], "relaxed_in": "r²SCAN+rVV10", "starting_structure": "a measured one from the Crystallography Open Database"}, "ground_state": {"method": "r²SCAN+rVV10", "program": "dft", "energy_above_hull_meV_per_atom": 234, "magnetic_order": "none"}, "notes_on_the_results": {"notes": ["Without the coupling, neither edge is a threefold level that lies clear of the other bands, so no split-off energy is given.", "The remaining notes are on the crystal's structure and ground state.", "Its volume ends 6% smaller than in the measured structure from which it began. The calculation leaves out thermal and zero-point expansion."]}, "run_times": {"this_property": ["r²SCAN single point, 2 runs (68 atoms): 12 s (18 k-points) and 20 s (72 k-points) on 16 vCPUs.", "r²SCAN single point with band energies, 2 runs (68 atoms, 18 k-points): 16 s (bands at 58 k-points) and 16 s (bands at 35 k-points) on 16 vCPUs (AMD EPYC).", "r²SCAN+SOC single point with band energies (68 atoms, 18 k-points, with a search for the band edges over many further k-points): 33 s on 16 vCPUs (AMD EPYC).", "Together these used 26 vCPU-minutes."]}}